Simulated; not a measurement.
{"formula": "ZnIn2CrF6", "space_group": "I4/mmm", "property": "magnetocrystalline anisotropy and orbital moments", "method": {"name": "r²SCAN with spin–orbit coupling, in the projected form, by second variation", "program": "dft", "known_error": "Our tests hardly cover such a crystal, and so don't give its error. r²SCAN has no unique form for spins that can tilt. On 60 random magnets with small cells, in the DFT code but with older PAW data and coarser k-meshes, the spin–orbit part in its multicollinear form, which we trust less, differed from the projected form's by a median of 21%, and had the other sign for 6. In the projected form, second variation came within 10% of self-consistent runs for 56 of the 58 of those that had both."}, "notes": ["These values belong to the calculated collinear order, which may well not be the real one, and another order would have others.", "The anisotropy field is 2K/M, the magnetic hardness is √(K/μ₀M²), and the bound on the energy product is for a coercivity as large as that field.", "None of the insulators with first-row d³ or high-spin d⁵ ions that we set against measurement had a measured anisotropy over 0.3 meV per magnetic atom. Where the calculated one was larger, PBE and r²SCAN have differed by as much as a factor of two or three.", "The anisotropy is for 0 K, and includes the dipolar energy. We haven't tested the orbital moments against measurements.", "The remaining notes are on the crystal's structure and ground state.", "In our tests on five chlorides and bromides, the gap in r²SCAN with a U was up to 1.5 eV too narrow. We have tested no fluoride, whose gap may be several eV too narrow.", "r²SCAN+U can choose the wrong magnetic order, or give one to a crystal that really has none."], "caution": "Some of these results are doubtful; see the notes after them.", "structure": {"cell": {"a": 5.75, "c": 8.913}, "sites": [["Zn", "2a", 0, 0, 0], ["In", "4d", 0, 0.5, 0.25], ["Cr", "2b", 0, 0, 0.5], ["F", "4e", 0, 0, 0.222], ["F", "8h", 0.2554, 0.2554, 0]], "relaxed_in": "r²SCAN+U (U = 1 eV on Cr)", "starting_structure": "a calculated one from the Alexandria database"}, "values": {"anisotropy_constant_MJ_per_m3": 0.44, "anisotropy_energy_meV_per_magnetic_atom": 0.4, "easy_axis": "c", "direction_is_clear_of_the_known_error": null, "anisotropy_field_T": 3.5, "magnetic_hardness_parameter": 2.34, "bound_on_the_energy_product_kJ_per_m3": 20, "spin_magnetisation_T": 0.32, "orbital_moments_μB": {"spins along c": {"Cr": -0.034}, "spins along a": {"Cr": -0.012}}}, "ground_state": {"method": "r²SCAN+U", "program": "dft", "energy_above_hull_meV_per_atom": 99, "magnetic_order": "ferromagnetic", "kind_of_order_is_decided_in_this_method": false}, "notes_on_the_results": {"notes": ["These values may be far off, even in sign, since it is an insulator whose Cr has 4 of one spin's d orbitals, and none of the other's, over 80% full.", "Spin–orbit coupling is added to the collinear state by second variation. In r²SCAN the spin moments within atomic spheres are Cr 3.08 μB. This calculation leaves out the U, so its moments and gap differ from the ground state's. Without spin–orbit coupling, and on a rough k-mesh, the gap is about 1.2 eV.", "The easy axis comes out as c. Spins at right angles to it, along a, cost 0.40 meV per magnetic atom more, so K = 0.44 MJ/m³.", "In meV per magnetic atom, the energy along a less that along c is made of +0.41 from spin–orbit coupling in second variation and +0.00 from the dipolar fields between the atoms (without a sample's shape). Half the change in each element's spin–orbit energy is Zn +0.00, In −0.01, Cr +0.43, F −0.01. That splits what two elements cause together equally between them, and would add up to the first part if second order were exact.", "Orbital moments are means over a site's atoms, projected on orthogonalised (Löwdin) atomic orbitals, in second variation, and positive where parallel to the atom's spin.", "The dipolar part is summed over the spin density of the run without spin–orbit coupling. It leaves out each atom's field on itself, taking an atom to be all the points that lie nearest to it. With touching spheres as the atoms, it would be +0.02 meV per magnetic atom, in place of +0.00.", "In its projected form, r²SCAN sees the spin density only along the direction that is being tested, so a tilt of the spins away from that direction has no exchange field.", "The finest k-mesh has 600 points, with a smearing of 0.05 eV. The directions are compared by their free energies at that smearing. The PAW data and the cutoff, of 627 eV, are the defaults of the DFT code.", "The remaining notes are on the crystal's structure and ground state.", "The magnetic order is undecided, since the lowest states are too close to rank with confidence.", "The gap depends on the order: in r²SCAN+U and on the same k-points, another state, with opposed spins and no net moment, has a gap that is 0.15 eV wider."]}, "run_times": {"this_property": ["r²SCAN single point (10 atoms, 75 k-points, spin-polarised): 8 s on 4 vCPUs (Intel Xeon).", "NumPy and SciPy, dipolar sum over the spin density: 6 s on 4 vCPUs (Intel Xeon).", "r²SCAN single point with force-theorem magnetic anisotropy, continued from the converged state (10 atoms, 75 k-points, 600-point k-mesh for the non-self-consistent bands, spin-polarised): 66 s on 4 vCPUs (Intel Xeon).", "Together these used 5.3 vCPU-minutes."]}}